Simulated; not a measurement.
{"material": "amorphous Hf₇₉Al₁₅La₆ oxide", "family": "amorphous high-κ oxides", "design": {"base": "Hf", "second": "Al", "second_percent": 15, "third": "La", "third_percent": 6, "fourth": null, "fourth_percent": 0, "nitrogen": 0}, "nominal_atomic_percent": {"Al": 5.18, "Hf": 27.29, "La": 2.07, "O": 65.46}, "method": "The learned potential PET-MAD-S 1.6 cooled 6 melts of about 100 atoms (starting temperature 4200 to 4500 K) at 93 to 290 K/ps, with its pressure corrected to DFT's, to 45% of their starting temperature, and then to 300 K in a few ps. r²SCAN+rVV10 then relaxed each glass's atoms and volume at 0 K. Springs kept the hot anions from pairing. So fast a quench leaves more disorder than a real glass has, and the composition may really crystallise or unmix. VASP then calculated the cells in r²SCAN+rVV10 at one k-point, without spin. A cell counts as relaxed if no force is over 0.15 eV/Å. A learned potential proposes how the ions follow a strain or a field, and directions in which it slides are pinned. That can leave one cell's modulus a fifth too high. The moduli are Voigt's averages, an upper bound. Neighbours are counted within 1.32 times the cation's usual distance to its three nearest anions, and their means are over the cations. The mean bond length averages each kind of bond's median. The formation energy is from the elements' crystals and molecules, whose runs had their own cutoff and k-meshes, with no correction. The electrons' responses are plain r²SCAN's. The spectrum is of independent electrons on a finer mesh, with the empty bands raised by HSE06's shift. Tauc's line is fitted where α is 30,000 to 200,000 per cm, and no gap is given where it ends well below the cells' lowest transitions. The index is at 633 nm, from ε∞ in a finite field, with that spectrum's dispersion.", "check_against_measurements": {"summary": "Against measurements on dense films and bulk glasses of oxides and oxynitrides, this method's mean error, and its root-mean-square error in a change, were: density 1% low and 5% (45 cases); Young's modulus 18% low and 21% (29 cases); index 1% high and 3% (34 cases); dielectric constant κ 3% low and 37% (76 cases); Tauc gap 13% low and 23% (31 cases, and 1 with no value). Over amorphous materials of all sorts, they were 1% high and 2% for 50 bond lengths, and 1% high and 13% for 53 coordination numbers. No formation energy or thermal conductivity was compared.", "properties": {"density": {"bar": "met", "least_change_taken_as_resolved": "12%"}, "Young's modulus": {"bar": "missed, with an error in a change of 21% (23% among films), against a bar of 11% and 64% for predicting no change", "least_change_taken_as_resolved": "26%"}, "refractive index": {"bar": "missed, with an error in a change of 4.1% among films, against a bar of 3.5% and 19% for predicting no change", "least_change_taken_as_resolved": "7%"}, "dielectric constant κ": {"bar": "missed, with an error in a change of 37% (45% among films), against a bar of 15% and 90% for predicting no change", "least_change_taken_as_resolved": "57%"}, "Tauc gap": {"bar": "missed, with an error in a change of 23%, against a bar of 9% and 39% for predicting no change", "least_change_taken_as_resolved": "26%"}, "mean bond length": {"bar": "missed, with an error in a change of 2.7% among films, against a bar of 2% and 22% for predicting no change", "least_change_taken_as_resolved": "4%"}, "mean coordination number": {"bar": "missed, with an error in a change of 13% (15% among films), against a bar of 10% and 69% for predicting no change", "least_change_taken_as_resolved": "17%"}}}, "density_g_per_cm3": {"mean": 8.516, "standard_error": 0.082, "cells": 6}, "youngs_modulus_gpa": {"mean": 139.082, "standard_error": 2.755, "cells": 6}, "refractive_index": {"mean": 2.039, "standard_error": 0.012, "cells": 4}, "static_dielectric_constant": {"mean": 18.448, "standard_error": 0.351, "cells": 4}, "tauc_gap_ev": {"mean": 5.559, "standard_error": 0.04, "cells": 4}, "mean_coordination": {"mean": 6.163, "standard_error": 0.032, "cells": 6}, "mean_bond_length_angstrom": {"mean": 2.108, "standard_error": 0.006, "cells": 6}, "formation_energy_ev_per_atom": {"mean": -3.67, "standard_error": 0.008, "cells": 6}, "reuss_lower_bound_on_youngs_modulus_gpa": 120.885, "neighbours": {"Al": {"O": {"number": 4.387, "median_distance_angstrom": 1.791}}, "Hf": {"O": {"number": 6.378, "median_distance_angstrom": 2.108}}, "La": {"O": {"number": 7.692, "median_distance_angstrom": 2.543}}, "O": {"Al": {"number": 0.345, "median_distance_angstrom": 1.791}, "Hf": {"number": 2.655, "median_distance_angstrom": 2.108}, "La": {"number": 0.254, "median_distance_angstrom": 2.543}}}, "spectrum": {"note": "Near and below the gap it includes the defect states that so fast a quench leaves.", "photon_energy_ev": [4.6, 5.1, 5.6, 6.1, 6.6, 7.1, 7.6, 8.1, 8.6], "epsilon_2": [0.0, 0.0, 0.043, 0.364, 1.23, 2.542, 3.935, 4.85, 5.145]}, "notes_on_the_results": {"remarks": ["1 of the 6 melts showed Bragg peaks at first, and ended amorphous only when cooled again, faster.", "HSE06's highest filled and lowest empty levels at Γ, which may be a defect's, lie 5.30, 5.42, 5.29, 5.35 eV apart in the cells. It puts the six levels on each side of the gap 1.13 eV further apart, on average, than r²SCAN does.", "Tauc's line is fitted to the cells' mean r²SCAN spectrum of independent electrons, raised by that much, where α is 30,000 to 200,000 cm⁻¹. α first reaches 10,000 cm⁻¹ at 5.70 eV and 100,000 cm⁻¹ at 6.40 eV.", "The cells' own indices are 2.014, 2.057, 2.062, 2.023, and those cells' mean density is 8.526 g/cm³."]}, "run_times": ["melt and quench on the learned potential PET-MAD-S 1.6 (with VASP's single points, to correct its pressure), 6 runs (99 to 101 atoms): 4,945 to 6,942 s each on 4 vCPUs (AMD EPYC).", "r²SCAN+rVV10 relaxation in VASP, 6 runs (99 to 101 atoms): 464 to 2,677 s each on 16 vCPUs (AMD EPYC, Intel Xeon).", "r²SCAN response to a field in VASP, 4 runs (99 to 101 atoms): 1,225 to 2,979 s each on 16 vCPUs (AMD EPYC, Intel Xeon).", "r²SCAN+rVV10 force constants in VASP, 4 runs (99 to 101 atoms): 698 to 1,375 s each on 16 vCPUs (AMD EPYC, Intel Xeon).", "r²SCAN+rVV10 elastic constants in VASP, 6 runs (99 to 101 atoms): 1,006 to 2,261 s each on 16 vCPUs (AMD EPYC, Intel Xeon).", "HSE06 levels in VASP, 4 runs (99 to 101 atoms): 213 to 366 s each on 16 vCPUs (AMD EPYC, Intel Xeon).", "r²SCAN optical spectrum in VASP, 4 runs (99 to 101 atoms): 572 to 962 s each on 16 vCPUs (AMD EPYC, Intel Xeon).", "r²SCAN response to a field in VASP (again, by damped steps, as the Born charges had missed their sum rule) (101 atoms): 3,316 s on 16 vCPUs (AMD EPYC)."]}